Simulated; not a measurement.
{"formula": "MgPd6Ag5", "space_group": "Cmmm", "property": "relaxed structure and formation energy", "method": {"name": "r²SCAN", "program": "dft", "known_error": "On alloys and other crystals with few anions or none in our tests, it missed measured formation enthalpies by 0.05 eV per atom and volumes by 1.5% on average. Its competing phases and elements may have used any of our builds. Put on one zero, their energies agreed within 0.13 meV per atom in nine of ten, but about one magnetic run in fifty ended in another state."}, "notes": ["A learned potential took the relaxation's first steps, and DFT finished it. No distortion of lower symmetry was looked for, except any that an order of spins or orbitals brings, so the crystal may be unstable against one.", "The hull is built from a list of measured and predicted phases of these elements, in the same method. Most of those were relaxed by a learned potential and then loosely by DFT, which in a few left the potential's cell as it was.", "In our tests the cohesive energies of 22 transition metals missed by 0.4 eV per atom on average, and a compound carries its elements' errors in proportion.", "The states at the Fermi level are averaged over about 0.1 eV.", "A label such as Pd1 counts that element's sites, in the structure's order.", "The formation energy is relative to hcp Mg, fcc Pd (ferromagnetic in r²SCAN, unlike the real metal; the moments lower that metal by about 10 meV per Pd atom) and fcc Ag.", "Our list of phases has no other structure of this formula, so none was compared."], "values": {"formation_energy_eV_per_atom": -0.188, "energy_above_hull_meV_per_atom": 19, "cohesive_energy_eV_per_atom": 3.58, "band_gap_eV": 0.0, "states_at_fermi_level_per_eV_per_atom": 0.37, "unenhanced_sommerfeld_coefficient_mJ_per_K2_per_mol_of_atoms": 0.88, "density_g_per_cm3": 10.44, "volume_Å3_per_atom": 15.93, "magnetic_order": "none", "dimensions_of_bonding": 3, "is_polar": false, "nearest_neighbours_Å": {"Mg–Pd": 2.77, "Pd–Ag": 2.78}, "neighbours": {"Mg": "8 Pd (4 at 2.77 and 4 at 2.78 Å) and 4 Ag at 2.88 Å [cuboctahedron]", "Pd1": "2 Mg at 2.77 Å, 6 Ag (2 at 2.78 and 4 at 2.84 Å) and 4 Pd at 2.85 Å [cuboctahedron]", "Pd2": "1 Mg at 2.78 Å, 7 Ag at 2.79 to 2.84 Å and 4 Pd (2 at 2.85 and 2 at 2.89 Å) [cuboctahedron]", "Ag1": "8 Pd (4 at 2.81 and 4 at 2.84 Å) and 4 Ag at 2.86 Å [cuboctahedron]", "Ag2": "8 Pd (2 at 2.78 and 6 at 2.79 Å), 2 Ag at 2.84 Å and 2 Mg at 2.88 Å [cuboctahedron]", "Ag3": "8 Pd (4 at 2.82 and 4 at 2.84 Å) and 4 Ag (2 at 2.86 and 2 at 2.88 Å) [cuboctahedron]"}, "lowest_mixture_of_other_formulas": [{"formula": "Pd4Ag5", "space_group": "C2/m", "share_of_atoms": 0.429, "formation_energy_eV_per_atom": -0.076, "structure_is_from": "Alexandria"}, {"formula": "MgPd3", "space_group": "I4/mmm", "share_of_atoms": 0.333, "formation_energy_eV_per_atom": -0.471, "structure_is_from": "the Materials Project"}, {"formula": "PdAg3", "space_group": "P4/mmm", "share_of_atoms": 0.238, "formation_energy_eV_per_atom": -0.075, "structure_is_by_analogy": true}], "energy_above_that_mixture_meV_per_atom": 19}, "structure": {"cell": {"a": 4.053, "b": 12.138, "c": 7.772}, "sites": [["Mg", "2a", 0, 0, 0], ["Pd", "4l", 0, 0.5, 0.2433], ["Pd", "8n", 0, 0.1652, 0.2476], ["Ag", "2d", 0, 0, 0.5], ["Ag", "4i", 0, 0.332, 0], ["Ag", "4j", 0, 0.334, 0.5]], "relaxed_in": "r²SCAN", "before_relaxation": {"source": "a calculated one from the Alexandria database", "space_group": "Cmmm", "cell": {"a": 4.109, "b": 12.22, "c": 7.859}, "sites": [["Mg", "2a", 0, 0, 0], ["Pd", "4l", 0, 0.5, 0.2435], ["Pd", "8n", 0, 0.1649, 0.2472], ["Ag", "2d", 0, 0, 0.5], ["Ag", "4i", 0, 0.3322, 0], ["Ag", "4j", 0, 0.3339, 0.5]]}}, "notes_on_the_results": {"notes": ["No lower state came from starting with parallel spins."]}, "run_times": {"relaxation_and_ground_state": ["The learned potential PET-MAD, first guess at the structure, which DFT may not use (12 atoms): 12 s on 4 vCPUs (AMD EPYC).", "r²SCAN single point, 4 runs (12 atoms): from 19 s (48 k-points, spin-polarised) to 46 s (162 k-points, spin-polarised, light settings) on 4 vCPUs (Intel Xeon), summing to 2.0 min.", "r²SCAN single point (12 atoms, 480 k-points): 7 s on 16 vCPUs (AMD EPYC).", "r²SCAN relaxation, 2 runs (12 atoms): 17 s (225 k-points, 7 steps) and 23 s (480 k-points, 4 steps) on 16 vCPUs (Intel Xeon).", "r²SCAN single point with band energies (12 atoms, 240 k-points, bands at 217 k-points): 35 s on 16 vCPUs (Intel Xeon).", "Together these used 31 vCPU-minutes."]}}